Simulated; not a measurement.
{"formula": "AgCu2PdCl6", "space_group": "R-3", "property": "magnetic ground state among collinear orders", "method": {"name": "r²SCAN+rVV10", "program": "dft", "known_error": "On oxides and halides that come out as metals without a U in our tests, it told rightly whether a magnet has a net moment or is an antiferromagnet in 25 of 44, and gave moments to 32 of 38 that have no magnetic order. Its competing phases and elements may have used any of our builds. Put on one zero, their energies agreed within 0.13 meV per atom in nine of ten, but about one magnetic run in fifty ended in another state."}, "notes": ["The moments are spins alone, and a site's is that within a sphere whose radius is about 0.4 of its atom's shortest bond.", "The polarisation is averaged over about 0.1 eV.", "r²SCAN binds monovalent Cu in halides too weakly against divalent Cu and the metal, by 0.3 to 0.5 eV for each Cu atom in our tests against measurement. So it makes the real CuCl, CuBr and CuI unstable, and halides with less Cu too stable.", "Without a U, r²SCAN+rVV10 can turn an insulating oxide or halide with moments into a metal.", "r²SCAN+rVV10 can give a metal moments that are too large, or that the real one lacks, and can choose the wrong order."], "caution": "Some of these results are doubtful; see the notes after them.", "structure": {"cell": {"a": 6.383, "c": 17.682}, "sites": [["Ag", "3a", 0, 0, 0], ["Cu", "6c", 0, 0, 0.244], ["Pd", "3b", 0, 0, 0.5], ["Cl", "18f", 0.0031, 0.3172, 0.5802]], "relaxed_in": "r²SCAN+rVV10", "starting_structure": "a calculated one from the Alexandria database"}, "values": {"magnetic_order": "ferromagnetic", "kind_of_order_is_decided_in_this_method": true, "net_moment_μB_per_formula_unit": 1.0, "magnetisation_T": 0.056, "site_moments_μB": {"Cu": -0.05, "Pd": 0.75, "Cl": 0.04}, "spin_polarisation_at_fermi_level_percent": 100, "whole_band_gap_of_the_insulating_spin_eV": 0.53, "list_of_orders": [{"order": "parallel spins", "energy_meV_per_magnetic_atom": 0}, {"order": "spins opposed in none of the Pd–Pd pairs at 6.38 Å and half at 6.95 Å", "energy_meV_per_magnetic_atom": 6.9}, {"order": "spins opposed in none of the Pd–Pd pairs at 6.38 Å and all at 6.95 Å", "energy_meV_per_magnetic_atom": 17.6}, {"order": "spins opposed in 2/3 of the Pd–Pd pairs at 6.38 Å and 2/3 at 6.95 Å", "energy_meV_per_magnetic_atom": 30}]}, "ground_state": {"method": "r²SCAN+rVV10", "program": "dft", "energy_above_hull_meV_per_atom": 47}, "notes_on_the_results": {"notes": ["By their coarse meshes of k-points, the list's energies can be several meV off.", "The crystal's relaxation began in space group P-1 with 10 atoms in the primitive cell, and ended within 0.03 Å of the higher symmetry of space group R-3.", "The crystal's strongest bonds, judged by their lengths, formed layers before its relaxation, and now form a three-dimensional network.", "This is the lowest state found from 18 collinear starts. The list's distances and energies, per Pd, are from rougher runs with fewer k-points, on the structure relaxed from parallel spins. With the two compared states relaxed and with the full k-points, the best other state of short period (spins opposed in none of the pairs at 6.38 Å and all at 6.95 Å) lies 17.2 meV per Pd higher. An order that turns over less often, as with two layers up and two down, or unevenly, as with one spin in four, lies closer to parallel spins, at +7.7 meV per Pd with the full k-points, but isn't counted as the best other state. The list leaves out further states, from +32 up.", "It is a half-metal, with its gap in the minority spin."]}}